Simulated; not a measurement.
{"material": "amorphous Hf₄₈Ti₁₉Ta₁₈Si₁₅ oxide", "family": "amorphous high-κ oxides", "design": {"base": "Hf", "second": "Si", "second_percent": 15, "third": "Ti", "third_percent": 19, "fourth": "Ta", "fourth_percent": 18, "nitrogen": 0}, "nominal_atomic_percent": {"Hf": 15.53, "O": 67.64, "Si": 4.85, "Ta": 5.83, "Ti": 6.15}, "method": "One cell of this glass, which learned potentials quenched from the melt and DFT then relaxed. One cell's values scatter about the glass's. Springs kept the hot anions from pairing. So fast a quench leaves more disorder than a real glass has, and the composition may really crystallise or unmix. VASP then calculated the cells in r²SCAN+rVV10 at one k-point, without spin. A cell counts as relaxed if no force is over 0.15 eV/Å. A learned potential proposes how the ions follow a strain or a field, and directions in which it slides are pinned. That can leave one cell's modulus a fifth too high. The moduli are Voigt's averages, an upper bound. Neighbours are counted within 1.32 times the cation's usual distance to its three nearest anions, and their means are over the cations. The mean bond length averages each kind of bond's median. The formation energy is from the elements' crystals and molecules, whose runs had their own cutoff and k-meshes, with no correction. The electrons' responses are plain r²SCAN's. The spectrum is of independent electrons on a finer mesh, with the empty bands raised by HSE06's shift. Tauc's line is fitted where α is 30,000 to 200,000 per cm, and no gap is given where it ends well below the cells' lowest transitions. The index is at 633 nm, from ε∞ in a finite field, with that spectrum's dispersion.", "check_against_measurements": {"summary": "Against measurements on dense films and bulk glasses of oxides and oxynitrides, this method's mean error, and its root-mean-square error in a change, were: density 1% low and 5% (45 cases); Young's modulus 18% low and 21% (29 cases); index 1% high and 3% (34 cases); dielectric constant κ 3% low and 37% (76 cases); Tauc gap 13% low and 23% (31 cases, and 1 with no value). Over amorphous materials of all sorts, they were 1% high and 2% for 50 bond lengths, and 1% high and 13% for 53 coordination numbers. No formation energy or thermal conductivity was compared.", "properties": {"density": {"bar": "met", "least_change_taken_as_resolved": "12%"}, "Young's modulus": {"bar": "missed, with an error in a change of 21% (23% among films), against a bar of 11% and 64% for predicting no change", "least_change_taken_as_resolved": "26%"}, "refractive index": {"bar": "missed, with an error in a change of 4.1% among films, against a bar of 3.5% and 19% for predicting no change", "least_change_taken_as_resolved": "7%"}, "dielectric constant κ": {"bar": "missed, with an error in a change of 37% (45% among films), against a bar of 15% and 90% for predicting no change", "least_change_taken_as_resolved": "57%"}, "Tauc gap": {"bar": "missed, with an error in a change of 23%, against a bar of 9% and 39% for predicting no change", "least_change_taken_as_resolved": "26%"}, "mean bond length": {"bar": "missed, with an error in a change of 2.7% among films, against a bar of 2% and 22% for predicting no change", "least_change_taken_as_resolved": "4%"}, "mean coordination number": {"bar": "missed, with an error in a change of 13% (15% among films), against a bar of 10% and 69% for predicting no change", "least_change_taken_as_resolved": "17%"}}}, "atoms_in_the_cell": {"Hf": 16, "O": 69, "Si": 5, "Ta": 6, "Ti": 6}, "density_g_per_cm3": 6.808, "youngs_modulus_gpa": 102.952, "mean_coordination": 5.697, "mean_bond_length_angstrom": 1.992, "formation_energy_ev_per_atom": -3.373, "static_dielectric_constant": 14.187, "refractive_index": 2.013, "tauc_gap_ev": 4.582, "bulk_modulus_gpa": 74.458, "shear_modulus_gpa": 40.547, "electronic_dielectric_constant": 3.916, "hse06_gap_between_levels_at_gamma_ev": 4.25, "failures": [], "structure_from_the_learned_potential": {"cubic_cell_side_angstrom": 11.054, "positions_angstrom": {"Hf": [[1.821, 7.586, 2.761], [0.922, 9.818, 6.926], [6.058, 6.299, 6.987], [5.902, 3.697, 9.732], [6.524, 5.636, 1.641], [10.609, 2.747, 9.246], [1.954, 8.499, 10.0], [6.836, 9.144, 2.264], [8.047, 6.163, 4.23], [3.152, 7.111, 6.197], [0.519, 5.819, 0.007], [6.601, 9.528, 5.713], [9.534, 0.626, 6.363], [9.245, 3.816, 1.163], [4.509, 9.525, 8.103], [1.001, 4.211, 3.465]], "O": [[1.956, 2.827, 1.799], [1.385, 10.161, 10.955], [1.018, 3.828, 8.306], [0.361, 8.843, 3.307], [6.652, 8.124, 10.261], [4.358, 8.975, 5.878], [4.884, 10.624, 9.673], [6.019, 5.771, 3.692], [10.261, 6.955, 10.119], [2.555, 5.482, 2.296], [4.406, 7.311, 7.756], [5.997, 10.544, 1.136], [1.071, 1.985, 4.112], [3.402, 2.042, 6.64], [0.322, 0.489, 2.042], [9.76, 5.744, 5.392], [7.563, 2.676, 8.739], [7.853, 10.761, 6.548], [1.058, 1.814, 10.266], [5.107, 0.078, 6.911], [8.684, 8.121, 8.484], [3.578, 0.905, 4.123], [1.42, 8.111, 5.926], [7.875, 10.409, 9.641], [4.813, 4.44, 2.155], [6.643, 1.698, 10.794], [2.927, 3.966, 4.309], [8.87, 9.652, 1.84], [6.771, 4.969, 8.267], [4.457, 2.988, 0.057], [4.588, 5.605, 5.79], [10.92, 5.082, 1.787], [2.019, 5.622, 6.923], [2.879, 9.336, 2.836], [8.224, 4.779, 2.68], [7.319, 4.962, 5.819], [3.436, 0.689, 0.855], [10.282, 4.303, 10.509], [6.445, 8.848, 7.819], [9.325, 2.024, 10.923], [2.175, 4.606, 10.683], [6.085, 2.562, 6.461], [5.389, 5.857, 10.848], [0.174, 8.917, 8.695], [5.555, 9.774, 3.819], [2.337, 10.51, 5.594], [10.243, 2.823, 2.723], [7.85, 9.672, 4.105], [9.385, 7.757, 4.131], [1.732, 6.606, 9.373], [0.427, 3.958, 5.408], [0.821, 6.297, 4.075], [3.392, 7.062, 4.104], [4.176, 4.598, 8.765], [7.402, 4.293, 0.308], [7.026, 7.524, 5.655], [9.629, 3.956, 7.687], [9.62, 1.165, 8.376], [5.0, 2.107, 8.756], [5.391, 7.71, 1.445], [3.961, 8.212, 10.22], [10.288, 9.564, 5.869], [9.924, 0.464, 4.129], [8.746, 2.353, 5.817], [7.61, 7.232, 2.396], [10.631, 6.756, 7.357], [2.534, 9.485, 8.248], [0.621, 0.8, 6.629], [1.445, 7.525, 0.796]], "Si": [[10.88, 1.445, 3.241], [10.205, 7.63, 8.668], [4.921, 1.703, 7.217], [7.464, 8.954, 9.115], [5.256, 7.493, 10.885]], "Ta": [[3.227, 3.929, 1.045], [1.609, 0.765, 0.626], [7.735, 3.472, 6.92], [4.14, 5.3, 3.833], [3.737, 10.122, 4.246], [9.694, 9.611, 3.472]], "Ti": [[10.751, 7.28, 5.281], [5.139, 0.61, 0.038], [0.034, 4.814, 6.865], [2.228, 1.343, 5.48], [2.504, 5.001, 8.657], [8.107, 1.193, 9.817]]}}, "structure_relaxed_by_dft": {"cubic_cell_side_angstrom": 11.011, "positions_angstrom": {"Hf": [[1.843, 7.554, 2.742], [0.916, 9.826, 6.905], [6.058, 6.322, 6.99], [5.907, 3.67, 9.72], [6.49, 5.619, 1.642], [10.566, 2.745, 9.201], [1.885, 8.47, 9.957], [6.821, 9.12, 2.261], [8.026, 6.148, 4.221], [3.136, 7.085, 6.156], [0.53, 5.786, 11.001], [6.563, 9.511, 5.689], [9.478, 0.639, 6.338], [9.206, 3.804, 1.149], [4.46, 9.464, 8.069], [1.004, 4.177, 3.437]], "O": [[1.968, 2.796, 1.759], [1.3, 10.116, 10.912], [1.016, 3.817, 8.268], [0.366, 8.756, 3.365], [6.589, 8.024, 10.2], [4.32, 8.934, 5.856], [4.939, 10.534, 9.626], [6.014, 5.753, 3.688], [10.243, 6.962, 10.089], [2.585, 5.46, 2.284], [4.343, 7.268, 7.743], [5.985, 10.511, 1.124], [1.085, 1.972, 4.065], [3.391, 2.058, 6.667], [0.296, 0.455, 2.043], [9.76, 5.709, 5.329], [7.563, 2.677, 8.735], [7.798, 10.736, 6.563], [1.071, 1.809, 10.193], [5.079, 0.064, 6.871], [8.61, 8.018, 8.426], [3.596, 0.949, 4.123], [1.414, 8.108, 5.913], [7.851, 10.319, 9.607], [4.825, 4.387, 2.174], [6.656, 1.694, 10.776], [2.917, 3.925, 4.3], [8.847, 9.59, 1.823], [6.751, 4.964, 8.262], [4.47, 2.932, 0.079], [4.591, 5.598, 5.782], [10.896, 5.068, 1.783], [2.005, 5.581, 6.86], [2.848, 9.33, 2.821], [8.187, 4.77, 2.652], [7.311, 4.995, 5.835], [3.416, 0.637, 0.812], [10.234, 4.298, 10.457], [6.395, 8.761, 7.769], [9.31, 2.007, 10.893], [2.192, 4.593, 10.625], [6.057, 2.573, 6.465], [5.272, 5.797, 10.837], [0.134, 8.901, 8.634], [5.528, 9.735, 3.806], [2.327, 10.511, 5.576], [10.205, 2.82, 2.698], [7.826, 9.687, 4.087], [9.328, 7.754, 4.147], [1.695, 6.576, 9.3], [0.414, 3.901, 5.367], [0.866, 6.251, 4.06], [3.402, 7.043, 4.076], [4.171, 4.524, 8.714], [7.362, 4.285, 0.286], [6.985, 7.516, 5.599], [9.598, 3.957, 7.66], [9.581, 1.155, 8.346], [5.019, 2.032, 8.775], [5.359, 7.676, 1.445], [3.902, 8.184, 10.176], [10.234, 9.588, 5.846], [9.859, 0.495, 4.125], [8.702, 2.371, 5.779], [7.58, 7.214, 2.398], [10.585, 6.723, 7.307], [2.496, 9.508, 8.243], [0.618, 0.846, 6.611], [1.455, 7.484, 0.787]], "Si": [[10.83, 1.441, 3.225], [10.151, 7.595, 8.616], [4.909, 1.687, 7.22], [7.413, 8.875, 9.073], [5.18, 7.444, 10.847]], "Ta": [[3.247, 3.92, 1.03], [1.586, 0.765, 0.616], [7.714, 3.479, 6.917], [4.144, 5.264, 3.846], [3.715, 10.116, 4.236], [9.667, 9.597, 3.466]], "Ti": [[10.744, 7.267, 5.217], [5.129, 0.61, 0.004], [0.04, 4.806, 6.806], [2.227, 1.391, 5.474], [2.505, 4.973, 8.597], [8.094, 1.155, 9.788]]}}, "run_times": ["melt and quench on the learned potential PET-MAD-S 1.6 (with VASP's single points, to correct its pressure), 6 runs (99 to 102 atoms): 5,810 to 8,485 s each on 4 vCPUs (AMD EPYC).", "r²SCAN+rVV10 relaxation in VASP, 6 runs (99 to 102 atoms): 417 to 1,725 s each on 16 vCPUs (AMD EPYC, Intel Xeon).", "r²SCAN response to a field in VASP, 4 runs (99 to 102 atoms): 1,470 to 3,064 s each on 16 vCPUs (AMD EPYC, Intel Xeon).", "r²SCAN+rVV10 force constants in VASP, 4 runs (99 to 102 atoms): 633 to 1,014 s each on 16 vCPUs (Intel Xeon).", "r²SCAN+rVV10 elastic constants in VASP, 6 runs (99 to 102 atoms): 1,276 to 3,030 s each on 16 vCPUs (AMD EPYC, Intel Xeon).", "HSE06 levels in VASP, 4 runs (99 to 102 atoms): 196 to 239 s each on 16 vCPUs (AMD EPYC, Intel Xeon).", "r²SCAN optical spectrum in VASP, 4 runs (99 to 102 atoms): 761 to 959 s each on 16 vCPUs (AMD EPYC).", "r²SCAN response to a field in VASP (again, by damped steps, as the Born charges had missed their sum rule) (102 atoms): 4,644 s on 16 vCPUs (AMD EPYC)."]}